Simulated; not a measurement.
{"formula": "AuAlO2", "space_group": "P6_3/mmc", "property": "electric field gradients and quadrupole couplings", "method": {"name": "r²SCAN", "program": "dft", "known_error": "These runs use's own PAW data, which differ from the ground state's."}, "notes": ["The gradients are for atoms at rest. Vzz is the tensor's principal value of largest size. A coupling is the size of eQVzz/h, for the isotope's tabulated quadrupole moment Q (Stone, IAEA, INDC(NDS)-0833, 2021).", "Spin–orbit coupling is left out, which can move the gradients at and beside Au. In our tests it moved some heavy elements' by next to nothing, and Bi's in Bi₂Se₃ by over half."], "caution": "The crystal's structure or ground state is in some doubt; see the notes after the results.", "structure": {"cell": {"a": 2.9, "c": 12.225}, "sites": [["Au", "2c", "1/3", "2/3", 0.25], ["Al", "2a", 0, 0, 0], ["O", "4f", "1/3", "2/3", 0.0771]], "relaxed_in": "r²SCAN", "starting_structure": "a calculated one from the Materials Project"}, "values": {"sites": {"Au": {"Vzz_1e21_V_per_m2": -12.7, "asymmetry": 0.0, "Vzz_axis": "along c (towards a neighbouring O)", "isotope": "197Au", "quadrupole_coupling_size_MHz": 169, "highest_NQR_line_MHz": 84.3}, "Al": {"Vzz_1e21_V_per_m2": 1.41, "asymmetry": 0.0, "isotope": "27Al", "quadrupole_coupling_size_MHz": 4.98, "highest_NQR_line_MHz": 1.5}, "O": {"Vzz_1e21_V_per_m2": 5.5, "asymmetry": 0.0, "isotope": "17O", "quadrupole_coupling_size_MHz": 3.41, "highest_NQR_line_MHz": 1.02}}}, "ground_state": {"method": "r²SCAN", "program": "dft", "energy_above_hull_meV_per_atom": 15, "magnetic_order": "none"}, "notes_on_the_results": {"notes": ["By Löwdin's projections in the DFT code, Au's d orbitals hold 9.61 electrons, and dxy + dx²−y² − (dxz + dyz)/2 − dz² is +0.27, with z along the axis of Vzz. These counts move charge from anions to cations, so they compare only between sites with like neighbours, and to about 0.03 electron. A positive imbalance makes Vzz more positive, but uneven p orbitals, which aren't counted, often outweigh it.", "The gradient at Au is less sure than the known error says. Those of linear gold(I) were 11 to 38% too small, and those of square-planar gold(III) up to 1.9 mm/s off, most of all where the measured one is near zero.", "The remaining notes are on the crystal's structure and ground state.", "In our tests on compounds of Rh, Ir, Pd, Pt or Au with oxygen or a halogen, so narrow a gap in r²SCAN was typically 45 to 65% narrower than HSE06's, which may itself be too wide."]}, "run_times": {"this_property": ["r²SCAN single point with electric field gradients (8 atoms, 507 k-points): 19 s on 4 vCPUs (Intel Xeon).", "r²SCAN single point (8 atoms, 507 k-points): 5 s on 4 vCPUs (AMD EPYC).", "Together these used 96 vCPU-seconds."]}}